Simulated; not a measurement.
{"formula": "Mn3Pd12Zn", "space_group": "P4/mmm", "property": "relaxed structure and formation energy", "method": {"name": "r²SCAN", "program": "dft", "known_error": "On magnetic metals in our tests, it missed measured formation enthalpies by 0.08 eV per atom and volumes by 2% on average. Its competing phases and elements may have used any of our builds. Put on one zero, their energies agreed within 0.13 meV per atom in nine of ten, but about one magnetic run in fifty ended in another state."}, "notes": ["A learned potential took the relaxation's first steps, and DFT finished it. No distortion of lower symmetry was looked for, except any that an order of spins or orbitals brings, so the crystal may be unstable against one.", "The hull is built from a list of measured and predicted phases of these elements, in the same method. Most of those were relaxed by a learned potential and then loosely by DFT, which in a few left the potential's cell as it was.", "In our tests the cohesive energies of 22 transition metals missed by 0.4 eV per atom on average, and a compound carries its elements' errors in proportion.", "The states at the Fermi level are averaged over about 0.1 eV.", "A label such as Mn1 counts that element's sites, in the structure's order.", "The formation energy is relative to antiferromagnetic δ-Mn (lower in r²SCAN than its usual form), fcc Pd (ferromagnetic in r²SCAN, unlike the real metal; the moments lower that metal by about 10 meV per Pd atom) and hcp Zn.", "Our list of phases has no other structure of this formula, so none was compared.", "r²SCAN can give a metal moments that are too large, or that the real one lacks, and can choose the wrong order."], "caution": "Some of these results are doubtful; see the notes after them.", "values": {"formation_energy_eV_per_atom": -0.352, "energy_above_hull_meV_per_atom": 15, "cohesive_energy_eV_per_atom": 4.12, "band_gap_eV": 0.0, "states_at_fermi_level_per_eV_per_atom": 0.86, "unenhanced_sommerfeld_coefficient_mJ_per_K2_per_mol_of_atoms": 2.03, "density_g_per_cm3": 10.6, "volume_Å3_per_atom": 14.76, "magnetic_order": "antiferromagnetic", "kind_of_order_is_decided_in_this_method": false, "net_moment_μB_per_formula_unit": 0.0, "dimensions_of_bonding": 3, "is_polar": false, "nearest_neighbours_Å": {"Pd–Pd": 2.74, "Pd–Zn": 2.74, "Mn–Pd": 2.75}, "neighbours": {"Mn1 and Mn2": "12 Pd at 2.75 to 2.76 Å [cuboctahedron]", "Pd1, Pd3 and Pd4": "4 Mn at 2.76 Å and 8 Pd at 2.75 to 2.76 Å [cuboctahedron]", "Pd2": "8 Pd at 2.74 Å and 4 Zn at 2.76 Å [cuboctahedron]", "Pd5": "8 Pd (2 at 2.74 and 6 at 2.76 Å), 2 Zn at 2.74 Å and 2 Mn at 2.75 Å [cuboctahedron]", "Zn": "12 Pd (8 at 2.74 and 4 at 2.76 Å) [cuboctahedron]"}, "shortest_distances_of_other_pairs_Å": {"Mn–Zn": 3.86, "Mn–Mn": 3.9, "Zn–Zn": 3.9}, "lowest_mixture_of_other_formulas": [{"formula": "Mn3Pd11", "space_group": "Cmmm", "share_of_atoms": 0.438, "formation_energy_eV_per_atom": -0.321, "structure_is_from": "our own calculations"}, {"formula": "MnPd3", "space_group": "I4/mmm", "share_of_atoms": 0.375, "formation_energy_eV_per_atom": -0.364, "structure_is_from": "the Materials Project"}, {"formula": "Pd2Zn", "space_group": "Pnma", "share_of_atoms": 0.188, "formation_energy_eV_per_atom": -0.48, "structure_is_from": "the Materials Project"}], "energy_above_that_mixture_meV_per_atom": 15}, "structure": {"cell": {"a": 3.898, "c": 15.544}, "sites": [["Mn", "1a", 0, 0, 0], ["Mn", "2g", 0, 0, 0.2515], ["Pd", "1c", 0.5, 0.5, 0], ["Pd", "1d", 0.5, 0.5, 0.5], ["Pd", "2h", 0.5, 0.5, 0.2509], ["Pd", "4i", 0, 0.5, 0.1257], ["Pd", "4i", 0, 0.5, 0.3765], ["Zn", "1b", 0, 0, 0.5]], "relaxed_in": "r²SCAN", "before_relaxation": {"source": "a calculated one from the Alexandria database", "space_group": "P4/mmm", "cell": {"a": 3.927, "c": 15.62}, "sites": [["Mn", "1a", 0, 0, 0], ["Mn", "2g", 0, 0, 0.2512], ["Pd", "1c", 0.5, 0.5, 0], ["Pd", "1d", 0.5, 0.5, 0.5], ["Pd", "2h", 0.5, 0.5, 0.2501], ["Pd", "4i", 0, 0.5, 0.1253], ["Pd", "4i", 0, 0.5, 0.3752], ["Zn", "1b", 0, 0, 0.5]]}}, "notes_on_the_results": {"notes": ["The relaxed crystal is itself among the listed phases, one from Alexandria.", "The magnetic order is undecided, since the lowest states are too close to rank with confidence."]}, "run_times": {"relaxation_and_ground_state": ["The learned potential PET-OMat, first guess at the structure, which DFT may not use (16 atoms): 8 s on 4 vCPUs (AMD EPYC).", "r²SCAN single point, 3 runs (16 atoms, spin-polarised): from 20 s (32 k-points) to 60 s (200 k-points, light settings) on 4 vCPUs (Intel Xeon), summing to 2.3 min.", "r²SCAN single point, 20 runs (spin-polarised): from 7 s (16 atoms, 243 k-points, light settings) to 8.3 min (64 atoms, 64 k-points, light settings) on 16 vCPUs, summing to 19 min.", "r²SCAN relaxation, 5 runs (spin-polarised): from 29 s (16 atoms, 196 k-points, 4 steps) to 3.7 min (16 atoms, 1,152 k-points, 4 steps) on 16 vCPUs, summing to 9.9 min.", "r²SCAN single point with band energies (32 atoms, 576 k-points, bands at 77 k-points, spin-polarised): 1.8 min on 16 vCPUs (AMD EPYC).", "Together these used 8.3 vCPU-hours."]}}